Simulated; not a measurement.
{"formula": "Sn(BF4)I", "space_group": "C2/m", "property": "electric field gradients and quadrupole couplings", "method": {"name": "r²SCAN+rVV10", "program": "dft", "known_error": "In our tests on 74 crystals, 83 quadrupole couplings of various elements lay typically 10% from the measured ones, and within 25% four times in five, though small ones can be far off."}, "notes": ["The gradients are for atoms at rest. Vzz is the tensor's principal value of largest size. A coupling is the size of eQVzz/h, for the isotope's tabulated quadrupole moment Q (Stone, IAEA, INDC(NDS)-0833, 2021). A site's number counts its element's sites in the structure's order.", "Spin–orbit coupling is left out, which can move the gradients at and beside Sn and I. In our tests it moved some heavy elements' by next to nothing, and Bi's in Bi₂Se₃ by over half.", "The remaining notes are on the crystal's structure and ground state.", "The gap of a halide in r²SCAN+rVV10 is typically 25 to 35% too narrow, by our tests.", "With spin–orbit coupling a gap in r²SCAN+rVV10 is usually too narrow, so it needn't be nearer the real one than the gap without."], "caution": "Some of these results are doubtful; see the notes after them.", "structure": {"cell": {"a": 11.253, "b": 7.019, "c": 7.728, "beta": 114.39}, "sites": [["Sn", "4i", 0.2059, 0, 0.1816], ["B", "4i", 0.3635, 0, 0.7588], ["I", "4i", 0.0368, 0, 0.766], ["F", "4i", 0.2716, 0, 0.5706], ["F", "4i", 0.488, 0, 0.7728], ["F", "8j", 0.1597, 0.338, 0.1467]], "relaxed_in": "r²SCAN+rVV10", "starting_structure": "a calculated one from the Alexandria database"}, "values": {"sites": {"Sn": {"Vzz_1e21_V_per_m2": 19.6, "asymmetry": 0.85}, "B": {"Vzz_1e21_V_per_m2": -0.61, "asymmetry": 0.64, "isotope": "11B", "quadrupole_coupling_size_MHz": 0.599, "highest_NQR_line_MHz": 0.319}, "I": {"Vzz_1e21_V_per_m2": -39.4, "asymmetry": 0.29, "Vzz_axis": "along b", "isotope": "127I", "quadrupole_coupling_size_MHz": 656, "highest_NQR_line_MHz": 194}, "F1": {"Vzz_1e21_V_per_m2": 15.1, "asymmetry": 0.07}, "F2": {"Vzz_1e21_V_per_m2": 15.1, "asymmetry": 0.01}, "F3": {"Vzz_1e21_V_per_m2": 15.5, "asymmetry": 0.19}}}, "ground_state": {"method": "r²SCAN+rVV10", "program": "dft", "energy_above_hull_meV_per_atom": 31, "magnetic_order": "none"}, "notes_on_the_results": {"notes": ["By Löwdin's projections, I's p orbital along the axis of Vzz holds 1.91 electrons, and the two across it 1.61 each on average. These counts move charge from anions to cations, so they compare only between sites with like neighbours, and to about 0.03 electron. In our tests such counts followed large changes of a gradient, but not always those of about 10%.", "Where the asymmetry is near 1, Vzz's sign and axis say little."]}, "run_times": {"this_property": ["r²SCAN+rVV10 single point with electric field gradients (14 atoms, 144 k-points): 8 s on 16 vCPUs (Intel Xeon).", "r²SCAN+rVV10 single point (14 atoms, 144 k-points): 21 s on 16 vCPUs (Intel Xeon).", "Together these used 7.7 vCPU-minutes."]}}